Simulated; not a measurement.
{"material": "amorphous Si₀.₉Hf₀.₁O₂ on Si", "family": "amorphous insulators on silicon, germanium and other cubic channels", "design": {"channel": "Si", "host": "Si", "guest": "Hf", "share": 0.1, "nitrogen": 0}, "what": "one periodic stack of amorphous Si₀.₉Hf₀.₁O₂ and Si(001), with two interfaces", "formula": "Hf4O100Si126", "method": "A stack is periodic, with two abrupt interfaces on Si(001), and has no native oxide, interlayer, hydrogen or fixed charge. The insulator has just enough extra anions to take the electrons of the faces' cut bonds. The insulator was melted and quenched between the faces by the learned potential PET-MAD, with every mass set to 25 u, under restraints that keep the channel whole, its back bonds free of anions, the anions apart and the film unpolarised. Then r²SCAN relaxed it for up to about eight steps at one k-point, with the channel's inner planes held, and lined up the two sides by the potentials at their atoms. The insulator's edges are medians over 6 cells of the glass alone, which PET-MAD quenched and r²SCAN relaxed. They are from PBE0 with 1/ε∞ of exact exchange, in one snapshot of PET-MAD's zero-point and 300 K vibrations. The channel's edges are HSE06's at r²SCAN's lattice, with the valence edge raised as spin–orbit coupling raises r²SCAN's. The code is our DFT code, but for the channel's lattice and spin–orbit shift and the glass's ε∞, which are VASP's.", "check_against_measurements": {"summary": "This method failed its check, against internal photoemission from one group on 12 channels and photoemission from seven groups on silicon. Between channels, a change in the insulator's conduction edge over the channel's valence edge was 0.68 eV off (root mean square), where 0.5 was allowed and predicting no change gives 0.70. A change of insulator was 0.69 eV off for electrons, against 0.64, and 0.87 for holes, against 0.92. Without silica, both were about twice as far off as predicting no change. Against internal photoemission, the conduction edges of insulators other than silica lay 0.5 eV too low on silicon, on average, and 0.5 eV too high on germanium. Barriers for holes were 0.7 eV too high on average, and Al₂O₃'s and HfO₂'s on silicon 0.9 to 2.3 eV too high. Nine of the alloy channels weren't compared, SiGe among them. The channel's gap, which the barrier for electrons subtracts, is unchecked, as are the density, the permittivity and the bonds.", "properties": {}}, "caveats": ["The potential feels no long-range field, and it sets where the ions near the interface end up, and so the interface's dipole. Melting eight pairs again in r²SCAN moved their mean barriers by up to 0.7 eV, and the standard errors leave that out.", "A stack has a gap if r²SCAN gives it over 0.3 eV at its one k-point. The others are averaged in, and the mean is unsound if they are the majority.", "By our own rule, a cell is partly crystallised if its cations' strongest Bragg peak is over half a perfect crystal's. Glassy ones have 0.15 to 0.4 of it, and some lie between.", "The hybrid's gaps of these glasses can miss those of real films by about 2 eV either way. Silica's is 9.9 eV against a measured 8.9 (Afanas'ev and Stesmans, 2000)."], "against_photoemission": "This very pair wasn't compared. In the check's SiO₂ on Si, the insulator's conduction edge over the channel's valence edge is 0.11 eV below the median of 3 series of measurements (whose values span 0.2 eV), and the barrier for holes is 1.13 eV above the median of 5 series of measurements (whose values span 0.5 eV). This design may miss by another amount.", "this_stack": {"electron_barrier_ev": 4.544, "hole_barrier_ev": 3.471, "r2scan_gap_at_one_k_point_ev": 0.048}, "mean_of_all_stacks": {"electron_barrier_ev": 2.596, "hole_barrier_ev": 5.419, "percent_with_a_gap": 80.0}, "partly_crystallised": false, "strongest_bragg_peak_of_the_cations": 0.236, "mean_atom_of_the_channel_faces": {"bonds_to_insulator_anions": 2.0, "bonds_to_insulator_cations": 0.0, "bonds_along_the_face": 0.0, "share_with_under_four_bonds": 0.062}, "largest_force_left_ev_angstrom": 0.093, "quench_ps": 13.8, "structure_from_learned_potential": {"lattice_angstrom": [[10.88, 0.0, 0.0], [0.0, 10.88, 0.0], [0.0, 0.0, 32.728]], "sites_fractional": [["Si", 0.0432, 0.95, 0.4325], ["Si", 0.3031, 0.2933, 0.4186], ["Si", 0.9785, 0.4706, 0.4163], ["Si", 0.2779, 0.7542, 0.3987], ["Si", 0.4778, 0.9665, 0.4142], ["Si", 0.7687, 0.2668, 0.4136], ["Si", 0.5129, 0.4965, 0.4007], ["Si", 0.7055, 0.7049, 0.4184], ["Si", 0.1339, 0.3716, 0.3775], ["Si", 0.3807, 0.128, 0.3773], ["Si", 0.1262, 0.8721, 0.371], ["Si", 0.387, 0.6175, 0.3612], ["Si", 0.641, 0.3657, 0.3662], ["Si", 0.8942, 0.11, 0.3845], ["Si", 0.6304, 0.8676, 0.3759], ["Si", 0.8707, 0.6205, 0.3778], ["Si", 0.0034, 0.2431, 0.3366], ["Si", 0.2516, 0.0075, 0.3334], ["Si", 0.9929, 0.7465, 0.3338], ["Si", 0.243, 0.4939, 0.3303], ["Si", 0.4997, 0.245, 0.3314], ["Si", 0.7592, 0.0005, 0.3369], ["Si", 0.5097, 0.7582, 0.3288], ["Si", 0.7571, 0.5049, 0.3303], ["Si", 0.125, 0.125, 0.2909], ["Si", 0.375, 0.375, 0.2909], ["Si", 0.125, 0.625, 0.2909], ["Si", 0.375, 0.875, 0.2909], ["Si", 0.625, 0.125, 0.2909], ["Si", 0.875, 0.375, 0.2909], ["Si", 0.625, 0.625, 0.2909], ["Si", 0.875, 0.875, 0.2909], ["Si", 0.0, 0.0, 0.2493], ["Si", 0.25, 0.25, 0.2493], ["Si", 0.0, 0.5, 0.2493], ["Si", 0.25, 0.75, 0.2493], ["Si", 0.5, 0.0, 0.2493], ["Si", 0.75, 0.25, 0.2493], ["Si", 0.5, 0.5, 0.2493], ["Si", 0.75, 0.75, 0.2493], ["Si", 0.125, 0.375, 0.2078], ["Si", 0.375, 0.125, 0.2078], ["Si", 0.125, 0.875, 0.2078], ["Si", 0.375, 0.625, 0.2078], ["Si", 0.625, 0.375, 0.2078], ["Si", 0.875, 0.125, 0.2078], ["Si", 0.625, 0.875, 0.2078], ["Si", 0.875, 0.625, 0.2078], ["Si", 0.0, 0.25, 0.1662], ["Si", 0.25, 0.0, 0.1662], ["Si", 0.0, 0.75, 0.1662], ["Si", 0.25, 0.5, 0.1662], ["Si", 0.5, 0.25, 0.1662], ["Si", 0.75, 0.0, 0.1662], ["Si", 0.5, 0.75, 0.1662], ["Si", 0.75, 0.5, 0.1662], ["Si", 0.125, 0.125, 0.1247], ["Si", 0.375, 0.375, 0.1247], ["Si", 0.125, 0.625, 0.1247], ["Si", 0.375, 0.875, 0.1247], ["Si", 0.625, 0.125, 0.1247], ["Si", 0.875, 0.375, 0.1247], ["Si", 0.625, 0.625, 0.1247], ["Si", 0.875, 0.875, 0.1247], ["Si", 0.9997, 0.9961, 0.0805], ["Si", 0.247, 0.2485, 0.0847], ["Si", 0.9989, 0.5057, 0.0838], ["Si", 0.2471, 0.7467, 0.0805], ["Si", 0.497, 0.0006, 0.0822], ["Si", 0.7503, 0.2485, 0.0823], ["Si", 0.4993, 0.5077, 0.082], ["Si", 0.7435, 0.7508, 0.0823], ["Si", 0.1259, 0.378, 0.0451], ["Si", 0.3597, 0.1182, 0.0421], ["Si", 0.1136, 0.8592, 0.0365], ["Si", 0.3759, 0.6279, 0.0366], ["Si", 0.625, 0.3798, 0.0423], ["Si", 0.8706, 0.1205, 0.0388], ["Si", 0.6147, 0.8713, 0.0392], ["Si", 0.8681, 0.6234, 0.0416], ["Si", 0.9893, 0.2685, 0.004], ["Si", 0.2541, 0.9714, 0.9977], ["Si", 0.9498, 0.7634, 0.993], ["Si", 0.2712, 0.4702, 0.001], ["Si", 0.4738, 0.2684, 0.0085], ["Si", 0.7528, 0.9788, 0.9976], ["Si", 0.4732, 0.7764, 0.9909], ["Si", 0.7783, 0.4715, 0.9996], ["Si", 0.8754, 0.5507, 0.8336], ["O", 0.648, 0.846, 0.8579], ["O", 0.8776, 0.3618, 0.992], ["O", 0.1494, 0.9645, 0.4688], ["O", 0.8861, 0.1131, 0.6499], ["Si", 0.0681, 0.5104, 0.5071], ["O", 0.4981, 0.1025, 0.9034], ["O", 0.9117, 0.67, 0.7232], ["Si", 0.8996, 0.5399, 0.6993], ["O", 0.994, 0.4803, 0.9252], ["Si", 0.7527, 0.3982, 0.7681], ["O", 0.3441, 0.9929, 0.7997], ["Si", 0.3023, 0.483, 0.7984], ["O", 0.2912, 0.1943, 0.9286], ["O", 0.0264, 0.5211, 0.4597], ["O", 0.7193, 0.0814, 0.8493], ["O", 0.232, 0.8638, 0.6441], ["O", 0.5212, 0.9039, 0.7578], ["O", 0.9417, 0.8599, 0.4527], ["O", 0.5597, 0.401, 0.5007], ["Si", 0.1742, 0.7222, 0.5605], ["O", 0.7878, 0.9752, 0.4992], ["Hf", 0.1347, 0.248, 0.7596], ["Si", 0.1513, 0.144, 0.9337], ["O", 0.5852, 0.0039, 0.539], ["O", 0.8834, 0.7695, 0.5283], ["O", 0.0814, 0.1411, 0.8918], ["O", 0.5123, 0.9916, 0.4617], ["O", 0.6249, 0.6978, 0.6518], ["O", 0.1937, 0.4825, 0.6237], ["O", 0.0735, 0.2288, 0.9659], ["O", 0.5494, 0.1981, 0.9739], ["O", 0.6343, 0.3249, 0.8484], ["O", 0.9477, 0.54, 0.5339], ["O", 0.0417, 0.8517, 0.6944], ["Si", 0.6294, 0.8418, 0.6623], ["O", 0.3665, 0.8808, 0.983], ["O", 0.0698, 0.2809, 0.6387], ["Si", 0.5178, 0.4158, 0.8579], ["O", 0.675, 0.2375, 0.4508], ["O", 0.1192, 0.0622, 0.6614], ["O", 0.4836, 0.8872, 0.6588], ["O", 0.1207, 0.8002, 0.8415], ["O", 0.7189, 0.2, 0.5259], ["O", 0.1876, 0.3923, 0.7914], ["O", 0.3264, 0.7998, 0.4924], ["Si", 0.0245, 0.7624, 0.7331], ["O", 0.5256, 0.7389, 0.9464], ["O", 0.6003, 0.5979, 0.4248], ["O", 0.4876, 0.1939, 0.5039], ["O", 0.7381, 0.9325, 0.7858], ["Si", 0.2902, 0.6681, 0.7384], ["O", 0.3384, 0.5356, 0.7528], ["O", 0.6813, 0.4869, 0.6248], ["O", 0.4384, 0.5417, 0.6311], ["O", 0.372, 0.8604, 0.4147], ["O", 0.3414, 0.1816, 0.8469], ["Si", 0.7344, 0.2232, 0.8661], ["O", 0.6549, 0.098, 0.7328], ["O", 0.1752, 0.014, 0.9581], ["O", 0.1765, 0.387, 0.8862], ["O", 0.3319, 0.7681, 0.7727], ["Si", 0.2417, 0.9174, 0.5057], ["O", 0.5676, 0.6487, 0.572], ["O", 0.2812, 0.2674, 0.4655], ["O", 0.7249, 0.9197, 0.6335], ["O", 0.3797, 0.3712, 0.9905], ["O", 0.8279, 0.5915, 0.8802], ["Si", 0.0635, 0.429, 0.6402], ["Si", 0.5749, 0.5967, 0.6165], ["Hf", 0.3659, 0.3838, 0.5092], ["O", 0.1534, 0.6497, 0.5125], ["O", 0.9192, 0.6797, 0.8144], ["Hf", 0.5284, 0.7314, 0.8851], ["O", 0.0363, 0.4845, 0.686], ["O", 0.4137, 0.3988, 0.4201], ["O", 0.3045, 0.1903, 0.7622], ["Si", 0.9176, 0.6628, 0.5615], ["O", 0.2172, 0.6759, 0.4363], ["O", 0.1738, 0.8653, 0.5463], ["Si", 0.3758, 0.9047, 0.762], ["Si", 0.2246, 0.7033, 0.8574], ["O", 0.9446, 0.6993, 0.9479], ["O", 0.4479, 0.3445, 0.8951], ["O", 0.2528, 0.5971, 0.8247], ["O", 0.9387, 0.4599, 0.6141], ["O", 0.4246, 0.4217, 0.8185], ["O", 0.29, 0.6535, 0.5785], ["O", 0.817, 0.0382, 0.5756], ["O", 0.0599, 0.1793, 0.8056], ["Si", 0.6196, 0.2694, 0.4964], ["Si", 0.7467, 0.9399, 0.8357], ["O", 0.049, 0.6948, 0.583], ["O", 0.3587, 0.4156, 0.5676], ["Si", 0.8191, 0.5393, 0.6321], ["Si", 0.1404, 0.4991, 0.9148], ["Si", 0.8357, 0.839, 0.4881], ["O", 0.1633, 0.6353, 0.8964], ["O", 0.7623, 0.4998, 0.8043], ["Si", 0.6547, 0.9524, 0.7459], ["O", 0.338, 0.0216, 0.5187], ["O", 0.8904, 0.9012, 0.844], ["Si", 0.3793, 0.1381, 0.8011], ["Si", 0.8825, 0.5774, 0.9258], ["O", 0.7655, 0.5347, 0.9544], ["O", 0.0198, 0.2148, 0.7134], ["O", 0.3464, 0.7109, 0.6944], ["Si", 0.0937, 0.9185, 0.6545], ["O", 0.1672, 0.4114, 0.5165], ["O", 0.824, 0.6547, 0.5985], ["O", 0.3193, 0.9392, 0.7168], ["O", 0.7726, 0.2525, 0.7829], ["Si", 0.3915, 0.2067, 0.893], ["O", 0.5481, 0.5575, 0.8705], ["O", 0.3579, 0.7632, 0.8696], ["O", 0.7363, 0.755, 0.464], ["O", 0.8416, 0.4408, 0.7311], ["O", 0.1425, 0.6731, 0.737], ["O", 0.9782, 0.9116, 0.6215], ["Si", 0.6088, 0.1283, 0.9358], ["Si", 0.9857, 0.8109, 0.82], ["O", 0.9856, 0.4568, 0.8337], ["Si", 0.85, 0.9935, 0.622], ["O", 0.5243, 0.1653, 0.7934], ["Si", 0.2778, 0.6645, 0.4812], ["Si", 0.3481, 0.8516, 0.6769], ["O", 0.6158, 0.3569, 0.7488], ["Si", 0.4798, 0.045, 0.5069], ["O", 0.6905, 0.8688, 0.7069], ["O", 0.6806, 0.0101, 0.9547], ["Si", 0.0176, 0.1701, 0.6669], ["Si", 0.3231, 0.5188, 0.6013], ["Hf", 0.0452, 0.2884, 0.854], ["O", 0.3668, 0.553, 0.4861], ["O", 0.2112, 0.5095, 0.9585], ["O", 0.0078, 0.8513, 0.7723], ["O", 0.8614, 0.8823, 0.9859], ["O", 0.8703, 0.27, 0.8637], ["O", 0.7067, 0.2172, 0.9151], ["Si", 0.6353, 0.2127, 0.7644], ["O", 0.8718, 0.3689, 0.4268], ["Si", 0.7285, 0.0539, 0.5372]]}, "structure_after_r2scan": {"lattice_angstrom": [[10.88, 0.0, 0.0], [0.0, 10.88, 0.0], [0.0, 0.0, 32.728]], "sites_fractional": [["Si", 0.043, 0.9633, 0.4324], ["Si", 0.3029, 0.2998, 0.4208], ["Si", 0.9784, 0.4772, 0.4174], ["Si", 0.2769, 0.7616, 0.3995], ["Si", 0.4775, 0.9717, 0.4151], ["Si", 0.7697, 0.2745, 0.4154], ["Si", 0.5134, 0.5026, 0.404], ["Si", 0.7045, 0.7129, 0.4196], ["Si", 0.1349, 0.3774, 0.3785], ["Si", 0.3803, 0.1337, 0.3782], ["Si", 0.1247, 0.8786, 0.3712], ["Si", 0.3868, 0.6211, 0.3632], ["Si", 0.64, 0.3709, 0.3678], ["Si", 0.8948, 0.116, 0.3855], ["Si", 0.6292, 0.8719, 0.3758], ["Si", 0.87, 0.6259, 0.3785], ["Si", 0.0054, 0.2467, 0.3373], ["Si", 0.2535, 0.0102, 0.3338], ["Si", 0.9944, 0.7486, 0.334], ["Si", 0.2457, 0.4967, 0.3311], ["Si", 0.5015, 0.2483, 0.3322], ["Si", 0.7607, 0.0023, 0.3373], ["Si", 0.5095, 0.7585, 0.3296], ["Si", 0.7574, 0.5068, 0.3311], ["Si", 0.125, 0.125, 0.2909], ["Si", 0.375, 0.375, 0.2909], ["Si", 0.125, 0.625, 0.2909], ["Si", 0.375, 0.875, 0.2909], ["Si", 0.625, 0.125, 0.2909], ["Si", 0.875, 0.375, 0.2909], ["Si", 0.625, 0.625, 0.2909], ["Si", 0.875, 0.875, 0.2909], ["Si", 0.0, 0.0, 0.2493], ["Si", 0.25, 0.25, 0.2493], ["Si", 0.0, 0.5, 0.2493], ["Si", 0.25, 0.75, 0.2493], ["Si", 0.5, 0.0, 0.2493], ["Si", 0.75, 0.25, 0.2493], ["Si", 0.5, 0.5, 0.2493], ["Si", 0.75, 0.75, 0.2493], ["Si", 0.125, 0.375, 0.2078], ["Si", 0.375, 0.125, 0.2078], ["Si", 0.125, 0.875, 0.2078], ["Si", 0.375, 0.625, 0.2078], ["Si", 0.625, 0.375, 0.2078], ["Si", 0.875, 0.125, 0.2078], ["Si", 0.625, 0.875, 0.2078], ["Si", 0.875, 0.625, 0.2078], ["Si", 0.0, 0.25, 0.1662], ["Si", 0.25, 0.0, 0.1662], ["Si", 0.0, 0.75, 0.1662], ["Si", 0.25, 0.5, 0.1662], ["Si", 0.5, 0.25, 0.1662], ["Si", 0.75, 0.0, 0.1662], ["Si", 0.5, 0.75, 0.1662], ["Si", 0.75, 0.5, 0.1662], ["Si", 0.125, 0.125, 0.1247], ["Si", 0.375, 0.375, 0.1247], ["Si", 0.125, 0.625, 0.1247], ["Si", 0.375, 0.875, 0.1247], ["Si", 0.625, 0.125, 0.1247], ["Si", 0.875, 0.375, 0.1247], ["Si", 0.625, 0.625, 0.1247], ["Si", 0.875, 0.875, 0.1247], ["Si", 0.9985, 0.9968, 0.081], ["Si", 0.2458, 0.2498, 0.0851], ["Si", 0.9981, 0.5064, 0.0844], ["Si", 0.2466, 0.7479, 0.081], ["Si", 0.4953, 0.0021, 0.083], ["Si", 0.7494, 0.2501, 0.0829], ["Si", 0.4986, 0.5085, 0.0825], ["Si", 0.7429, 0.7519, 0.0829], ["Si", 0.1242, 0.3795, 0.0459], ["Si", 0.3571, 0.1178, 0.0429], ["Si", 0.1119, 0.86, 0.0374], ["Si", 0.3755, 0.6292, 0.0374], ["Si", 0.6238, 0.3806, 0.0432], ["Si", 0.8688, 0.1218, 0.0399], ["Si", 0.6135, 0.8731, 0.0406], ["Si", 0.8669, 0.6233, 0.0427], ["Si", 0.9887, 0.2682, 0.0056], ["Si", 0.2532, 0.9715, 0.999], ["Si", 0.9479, 0.7647, 0.9952], ["Si", 0.2701, 0.4719, 0.0025], ["Si", 0.4718, 0.2684, 0.0105], ["Si", 0.7507, 0.9809, 0.9995], ["Si", 0.4742, 0.7786, 0.9933], ["Si", 0.7779, 0.4711, 0.0009], ["Si", 0.8774, 0.5582, 0.8351], ["O", 0.6524, 0.8537, 0.861], ["O", 0.877, 0.3613, 0.9937], ["O", 0.1525, 0.9817, 0.4679], ["O", 0.8861, 0.1288, 0.6522], ["Si", 0.0639, 0.5255, 0.508], ["O", 0.4965, 0.1087, 0.9052], ["O", 0.9142, 0.6836, 0.7227], ["Si", 0.8969, 0.5537, 0.6991], ["O", 0.9953, 0.4856, 0.9276], ["Si", 0.7519, 0.4107, 0.7688], ["O", 0.3402, 0.0121, 0.8002], ["Si", 0.3121, 0.5017, 0.7988], ["O", 0.291, 0.1991, 0.9306], ["O", 0.0245, 0.5329, 0.4604], ["O", 0.7204, 0.0888, 0.8514], ["O", 0.2347, 0.8836, 0.6445], ["O", 0.5184, 0.9189, 0.76], ["O", 0.9453, 0.873, 0.4547], ["O", 0.5582, 0.4144, 0.5031], ["Si", 0.1685, 0.7404, 0.5604], ["O", 0.7906, 0.9939, 0.4999], ["Hf", 0.1413, 0.2708, 0.7599], ["Si", 0.1523, 0.1458, 0.935], ["O", 0.5874, 0.0169, 0.5397], ["O", 0.8775, 0.7871, 0.5293], ["O", 0.0819, 0.1443, 0.8932], ["O", 0.5148, 0.0003, 0.4621], ["O", 0.6202, 0.7152, 0.653], ["O", 0.1879, 0.4982, 0.6229], ["O", 0.0738, 0.2279, 0.9679], ["O", 0.5488, 0.1992, 0.9761], ["O", 0.6364, 0.3343, 0.852], ["O", 0.9428, 0.5567, 0.5343], ["O", 0.0502, 0.8644, 0.6961], ["Si", 0.6291, 0.8592, 0.6637], ["O", 0.367, 0.8822, 0.9852], ["O", 0.0682, 0.2944, 0.6387], ["Si", 0.5186, 0.4244, 0.8605], ["O", 0.6774, 0.2502, 0.4532], ["O", 0.1194, 0.0785, 0.6644], ["O", 0.4856, 0.9092, 0.6597], ["O", 0.1231, 0.8099, 0.8444], ["O", 0.7171, 0.2165, 0.5287], ["O", 0.1937, 0.4189, 0.7886], ["O", 0.3233, 0.812, 0.4934], ["Si", 0.0306, 0.7709, 0.7335], ["O", 0.5302, 0.7431, 0.949], ["O", 0.6024, 0.6035, 0.4277], ["O", 0.4883, 0.2048, 0.5035], ["O", 0.7361, 0.9385, 0.7879], ["Si", 0.295, 0.6866, 0.739], ["O", 0.355, 0.56, 0.7548], ["O", 0.6746, 0.5038, 0.6261], ["O", 0.4314, 0.5606, 0.632], ["O", 0.3726, 0.865, 0.4164], ["O", 0.3418, 0.1943, 0.8487], ["Si", 0.7346, 0.2299, 0.869], ["O", 0.6568, 0.1093, 0.7356], ["O", 0.1759, 0.0153, 0.9593], ["O", 0.1774, 0.3921, 0.8883], ["O", 0.3237, 0.79, 0.7735], ["Si", 0.2411, 0.9325, 0.5054], ["O", 0.5591, 0.6665, 0.574], ["O", 0.2753, 0.2765, 0.4677], ["O", 0.7282, 0.9352, 0.636], ["O", 0.3765, 0.3705, 0.993], ["O", 0.8281, 0.5963, 0.8818], ["Si", 0.0593, 0.4419, 0.6394], ["Si", 0.5691, 0.6138, 0.6187], ["Hf", 0.3633, 0.3979, 0.5099], ["O", 0.1485, 0.6651, 0.5131], ["O", 0.9242, 0.687, 0.8169], ["Hf", 0.5308, 0.7401, 0.8876], ["O", 0.0319, 0.4967, 0.6852], ["O", 0.4156, 0.4045, 0.4244], ["O", 0.3108, 0.2139, 0.764], ["Si", 0.9128, 0.6797, 0.5617], ["O", 0.2122, 0.6878, 0.4372], ["O", 0.1693, 0.883, 0.5458], ["Si", 0.3727, 0.9245, 0.7626], ["Si", 0.2282, 0.7144, 0.8603], ["O", 0.9413, 0.7031, 0.9498], ["O", 0.4481, 0.3528, 0.8977], ["O", 0.2655, 0.612, 0.8273], ["O", 0.9326, 0.4715, 0.6141], ["O", 0.4283, 0.4321, 0.8204], ["O", 0.2841, 0.6719, 0.5789], ["O", 0.817, 0.0532, 0.5773], ["O", 0.0684, 0.2002, 0.806], ["Si", 0.6187, 0.2832, 0.4982], ["Si", 0.749, 0.9474, 0.8375], ["O", 0.0438, 0.7129, 0.5833], ["O", 0.3576, 0.4343, 0.568], ["Si", 0.8146, 0.5526, 0.6318], ["Si", 0.1412, 0.5056, 0.9162], ["Si", 0.8352, 0.8567, 0.4884], ["O", 0.1646, 0.6416, 0.898], ["O", 0.764, 0.5103, 0.8056], ["Si", 0.6533, 0.9634, 0.7481], ["O", 0.3412, 0.032, 0.5192], ["O", 0.8936, 0.9097, 0.8449], ["Si", 0.3814, 0.1552, 0.8026], ["Si", 0.8819, 0.5806, 0.9273], ["O", 0.7656, 0.5353, 0.9559], ["O", 0.0221, 0.2364, 0.7145], ["O", 0.3514, 0.7334, 0.6956], ["Si", 0.0963, 0.9352, 0.6561], ["O", 0.1635, 0.4278, 0.5185], ["O", 0.819, 0.669, 0.5987], ["O", 0.3202, 0.9613, 0.7171], ["O", 0.7743, 0.2664, 0.7846], ["Si", 0.3912, 0.215, 0.8948], ["O", 0.548, 0.566, 0.8739], ["O", 0.3592, 0.7761, 0.8748], ["O", 0.7362, 0.7725, 0.4638], ["O", 0.8358, 0.4566, 0.731], ["O", 0.147, 0.6784, 0.7366], ["O", 0.98, 0.9283, 0.6236], ["Si", 0.6073, 0.1311, 0.9375], ["Si", 0.99, 0.8188, 0.8214], ["O", 0.9865, 0.4626, 0.836], ["Si", 0.8519, 0.0097, 0.6238], ["O", 0.5278, 0.1781, 0.7965], ["Si", 0.2733, 0.6779, 0.4819], ["Si", 0.35, 0.8733, 0.6774], ["O", 0.6146, 0.3683, 0.7508], ["Si", 0.4824, 0.0563, 0.5071], ["O", 0.6877, 0.8802, 0.709], ["O", 0.6781, 0.0119, 0.9568], ["Si", 0.018, 0.1867, 0.6686], ["Si", 0.3177, 0.5371, 0.6011], ["Hf", 0.0446, 0.2944, 0.8566], ["O", 0.3626, 0.5665, 0.4868], ["O", 0.2119, 0.5147, 0.9602], ["O", 0.0144, 0.8557, 0.7737], ["O", 0.8605, 0.8845, 0.9894], ["O", 0.8708, 0.2763, 0.8676], ["O", 0.7068, 0.2204, 0.9181], ["Si", 0.6369, 0.2248, 0.7664], ["O", 0.8741, 0.3746, 0.4292], ["Si", 0.7298, 0.0696, 0.5385]]}, "definitions": "The barrier for holes is the channel's valence edge less the insulator's, and that for electrons is the insulator's conduction edge less the channel's. By our own rule, the glass's valence edge passes over one filled level for every 20 anions, which in oxides usually puts it 0.2 to 0.7 eV under the highest, and with nitrogen can put it further. Its conduction edge passes over up to as many empty levels that are spread over fewer than ten atoms.", "run_times": ["r²SCAN and HSE06 on the channel's crystal in our DFT code (8 atoms): 26 s on 16 vCPUs (Intel Xeon).", "melt, quench and vibrations of the glass with PET-MAD, 6 runs (114 atoms): 2,569 to 2,647 s each on 4 vCPUs (AMD EPYC).", "r²SCAN relaxation of the glass in our DFT code, 6 runs (114 atoms): 123 to 323 s each on 16 vCPUs (AMD EPYC, Intel Xeon).", "levels of the glass in our DFT code, once with HSE06 and twice with dielectric-dependent PBE0, 6 runs (114 atoms): 223 to 369 s each on 16 vCPUs (AMD EPYC, Intel Xeon).", "melt and quench of the insulator on the channel with PET-MAD, 10 runs (230 atoms): 730 to 1,967 s each on 16 vCPUs (AMD EPYC, Intel Xeon).", "r²SCAN relaxation of the stack in our DFT code, 10 runs (230 atoms): 109 to 243 s each on 16 vCPUs (AMD EPYC, Intel Xeon)."]}